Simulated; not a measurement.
{"formula": "La5Ru3Al2", "space_group": "I2_13", "property": "electric field gradients and quadrupole couplings", "method": {"name": "r²SCAN", "program": "dft", "known_error": "In our tests on 74 crystals, 83 quadrupole couplings of various elements lay typically 10% from the measured ones, and within 25% four times in five, though small ones can be far off."}, "notes": ["The gradients are for atoms at rest. Vzz is the tensor's principal value of largest size. A coupling is the size of eQVzz/h, for the isotope's tabulated quadrupole moment Q (Stone, IAEA, INDC(NDS)-0833, 2021). A site's number counts its element's sites in the structure's order."], "caution": "Some of these results are doubtful; see the notes after them.", "values": {"sites": {"La1": {"Vzz_1e21_V_per_m2": -2.96, "asymmetry": 0.0, "isotope": "139La", "quadrupole_coupling_size_MHz": 14.7, "highest_NQR_line_MHz": 3.16}, "La2": {"Vzz_1e21_V_per_m2": 12.9, "asymmetry": 0.56, "isotope": "139La", "quadrupole_coupling_size_MHz": 64.5, "highest_NQR_line_MHz": 13.4}, "Ru": {"Vzz_1e21_V_per_m2": -16.1, "asymmetry": 0.78, "isotope": "101Ru", "quadrupole_coupling_size_MHz": 179, "highest_NQR_line_MHz": 49.0}, "Al": {"Vzz_1e21_V_per_m2": 2.6, "asymmetry": 0.0, "Vzz_axis": "along ⟨111⟩", "isotope": "27Al", "quadrupole_coupling_size_MHz": 9.23, "highest_NQR_line_MHz": 2.77}}}, "structure": {"cell": {"a": 9.952}, "sites": [["La", "8a", 0.1049, 0.1049, 0.1049], ["La", "12b", 0.4405, 0, 0.25], ["Ru", "12b", 0.8655, 0, 0.25], ["Al", "8a", 0.2924, 0.2924, 0.2924]], "relaxed_in": "r²SCAN", "starting_structure": "a calculated one from the Materials Project"}, "ground_state": {"method": "r²SCAN", "program": "dft", "energy_above_hull_meV_per_atom": 0, "magnetic_order": "none"}, "notes_on_the_results": {"notes": ["Among the atoms of Al, Vzz lies along 4 different directions.", "By Löwdin's projections, Al's p orbital along the axis of Vzz holds 0.68 electrons, and the two across it 0.75 each on average. These counts move charge from anions to cations, so they compare only between sites with like neighbours, and to about 0.03 electron. In our tests an imbalance of under 0.2 electron followed the gradient poorly.", "At La1, La2 and Ru, a coarser mesh of k-points may change the gradient by up to a quarter, or by 0.04 × 10²¹ V/m² where it is small."]}, "run_times": {"this_property": ["r²SCAN single point with electric field gradients, 2 runs (20 atoms): 14 s (6×6×6 k-mesh) and 25 s (8×8×8 k-mesh) on 16 vCPUs (AMD EPYC).", "r²SCAN single point (20 atoms, 6×6×6 k-mesh): 19 s on 16 vCPUs (AMD EPYC).", "Together these used 15 vCPU-minutes."]}}